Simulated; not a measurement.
{"formula": "Hg3AsO4", "space_group": "P2_1/c", "property": "electric field gradients and quadrupole couplings", "method": {"name": "r²SCAN", "program": "dft", "known_error": "These runs use's own PAW data, which differ from the ground state's."}, "notes": ["The gradients are for atoms at rest. Vzz is the tensor's principal value of largest size. A coupling is the size of eQVzz/h, for the isotope's tabulated quadrupole moment Q (Stone, IAEA, INDC(NDS)-0833, 2021). A site's number counts its element's sites in the structure's order.", "Spin–orbit coupling is left out, which can move the gradients at and beside Hg. In our tests it moved some heavy elements' by next to nothing, and Bi's in Bi₂Se₃ by over half."], "caution": "Some of these results are doubtful; see the notes after them.", "structure": {"cell": {"a": 8.967, "b": 5.121, "c": 14.435, "beta": 122.71}, "sites": [["Hg", "4e", 0.036, 0.1511, 0.0801], ["Hg", "4e", 0.2777, 0.1569, 0.4634], ["Hg", "4e", 0.4492, 0.6624, 0.1241], ["As", "4e", 0.2301, 0.632, 0.2737], ["O", "4e", 0.0478, 0.5241, 0.155], ["O", "4e", 0.2231, 0.5374, 0.384], ["O", "4e", 0.236, 0.5395, 0.7704], ["O", "4e", 0.4141, 0.5105, 0.2809]], "relaxed_in": "r²SCAN", "starting_structure": "a measured one from the Crystallography Open Database"}, "values": {"sites": {"Hg1": {"Vzz_1e21_V_per_m2": -47.3, "asymmetry": 0.47, "Vzz_axis": "at 17° to its shortest bond (to O)", "isotope": "201Hg", "quadrupole_coupling_size_MHz": 442, "highest_NQR_line_MHz": 229}, "Hg2": {"Vzz_1e21_V_per_m2": -46.0, "asymmetry": 0.36, "Vzz_axis": "at 17° to its shortest bond (to O)", "isotope": "201Hg", "quadrupole_coupling_size_MHz": 431, "highest_NQR_line_MHz": 220}, "Hg3": {"Vzz_1e21_V_per_m2": -44.7, "asymmetry": 0.23, "Vzz_axis": "at 13° to its shortest bond (to O)", "isotope": "201Hg", "quadrupole_coupling_size_MHz": 418, "highest_NQR_line_MHz": 211}, "As": {"Vzz_1e21_V_per_m2": -3.38, "asymmetry": 0.61, "isotope": "75As", "quadrupole_coupling_size_MHz": 25.4, "highest_NQR_line_MHz": 13.5}, "O1": {"Vzz_1e21_V_per_m2": 12.4, "asymmetry": 0.73, "isotope": "17O", "quadrupole_coupling_size_MHz": 7.67, "highest_NQR_line_MHz": 2.12}, "O2": {"Vzz_1e21_V_per_m2": 12.9, "asymmetry": 0.53, "isotope": "17O", "quadrupole_coupling_size_MHz": 7.97, "highest_NQR_line_MHz": 2.28}, "O3": {"Vzz_1e21_V_per_m2": 12.5, "asymmetry": 0.31, "isotope": "17O", "quadrupole_coupling_size_MHz": 7.71, "highest_NQR_line_MHz": 2.27}, "O4": {"Vzz_1e21_V_per_m2": 11.9, "asymmetry": 0.85, "isotope": "17O", "quadrupole_coupling_size_MHz": 7.34, "highest_NQR_line_MHz": 1.99}}}, "ground_state": {"method": "r²SCAN", "program": "dft", "energy_above_hull_meV_per_atom": 0, "magnetic_order": "none"}, "notes_on_the_results": {"notes": ["We haven't compared a gradient at Hg1, Hg2 and Hg3 with measurement, so the known error doesn't cover it.", "Where the asymmetry is near 1, Vzz's sign and axis say little.", "The remaining notes are on the crystal's structure and ground state.", "At its size, the gap in r²SCAN is typically 20 to 40% too narrow, by our tests, and can be under half the real one."]}, "run_times": {"this_property": ["r²SCAN single point with electric field gradients (32 atoms, 72 k-points): 49 s on 4 vCPUs (Intel Xeon)."]}}